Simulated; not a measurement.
{"formula": "La3AgSnS7", "space_group": "P6_3", "property": "band gap", "method": {"name": "HSE06, without phonons or spin–orbit coupling, but for the values that name the coupling", "program": "dft", "known_error": "In our tests on 80 compounds of Cu or Ag, HSE06 missed the measured gap by 0.35 eV on average, and was usually too narrow."}, "notes": ["HSE06's band edges were sought on its k-mesh, at points where the ground state's bands lie at or near their edges, and where its own levels pointed to a narrower gap. So a place that symmetry doesn't fix is usually taken from those bands, and is only rough.", "The change that spin–orbit coupling makes to the gap is from HSE06 made self-consistent with it.", "Coordinates of k are in the reciprocal axes of the conventional cell."], "structure": {"cell": {"a": 10.486, "c": 6.049}, "sites": [["Ag", "2a", 0, 0, 0], ["La", "6c", 0.1311, 0.359, 0.0654], ["Sn", "2b", "1/3", "2/3", 0.6435], ["S", "2b", "1/3", "2/3", 0.2541], ["S", "6c", 0.0953, 0.5788, 0.8108], ["S", "6c", 0.1003, 0.2664, 0.5392]], "relaxed_in": "r²SCAN", "starting_structure": "a calculated one from the Materials Project"}, "values": {"band_gap_eV": 2.97, "gap_type": "indirect", "valence_top_at": "near k = (0, 0, 0.19)", "conduction_bottom_at": "K", "least_direct_gap_eV": 3.09, "least_direct_gap_at": "near k = (0, 0, 0.31)", "band_gap_with_spin_orbit_eV": 2.94, "least_direct_gap_with_spin_orbit_eV": 3.07}, "ground_state": {"method": "r²SCAN", "program": "dft", "energy_above_hull_meV_per_atom": 0, "band_gap_eV": 2.4, "band_gap_with_spin_orbit_eV": 2.38, "magnetic_order": "none"}, "run_times": {"this_property": ["HSE06 single point with band energies (24 atoms, 36 k-points, bands at 5 k-points): 58 s on 32 vCPUs (AMD EPYC).", "HSE06 single point with band energies (24 atoms, 12 k-points, bands at 3 k-points): 56 s on 16 vCPUs (AMD EPYC).", "HSE06+SOC single point with band energies (24 atoms, 12 k-points, bands at 3 k-points): 15 min on 8 vCPUs (AMD EPYC).", "Together these used 2.7 vCPU-hours."]}}